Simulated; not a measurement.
{"formula": "YPd2In2", "space_group": "P2_1/m", "property": "plasma frequency and Fermi velocity", "method": {"name": "r²SCAN", "program": "The DFT code and BoltzTraP2 26.3.1", "known_error": "In our tests on 28 metals, its plasma frequencies missed the measured ones by 13% in the median and were mostly too high, most of all in the magnets Fe and FeSn, at 1.7 and 2.6 times the measured."}, "notes": ["BoltzTraP2 interpolated the bands from 2010 irreducible k-points. The sums over the Fermi surface are at 300 K, without spin–orbit coupling. The plasma frequency is Drude's, unscreened. All electrons are taken to have one mean free path λ, which isn't calculated. Correlations that make electrons heavier are left out."], "values": {"plasma_frequency_eV": 3.52, "rms_fermi_velocity_1e5_m_per_s": 5.3, "resistivity_times_mean_free_path_1e-16_ohm_m2": 22.3, "lowest_plasma_frequency_eV": 2.38, "highest_plasma_frequency_eV": 4.11, "resistivity_times_mean_free_path_along_best_axis_1e-16_ohm_m2": 17.1, "resistivity_times_mean_free_path_along_worst_axis_1e-16_ohm_m2": 44.6}, "structure": {"cell": {"a": 5.274, "b": 4.694, "c": 8.955, "beta": 106.18}, "sites": [["Y", "2e", 0.2072, 0.25, 0.2622], ["Pd", "2e", 0.0992, 0.25, 0.9032], ["Pd", "2e", 0.6777, 0.25, 0.5374], ["In", "2e", 0.2195, 0.25, 0.6255], ["In", "2e", 0.6362, 0.25, 0.9647]], "relaxed_in": "r²SCAN", "starting_structure": "a calculated one from the Alexandria database"}, "ground_state": {"method": "r²SCAN", "program": "dft", "energy_above_hull_meV_per_atom": 34, "magnetic_order": "none"}, "notes_on_the_results": {"notes": ["The plasma frequency is 4.11 eV at 5° from a, 3.81 along b and 2.38 at 5° from the normal to the ab plane, with a root mean square of 3.52. On their own k-mesh, these sums have 0.36 states per eV and atom at the Fermi level.", "The resistivity times λ is 17.1 × 10⁻¹⁶ Ω m² at 4° from a, 18.6 along b and 44.6 at 4° from the normal to the ab plane, with a harmonic mean of 22.3."]}, "run_times": {"this_property": ["r²SCAN single point with band energies, 8 runs (10 atoms, 240 k-points): from 13 s (bands at 104 k-points) to 30 s (bands at 1,005 k-points) on 16 vCPUs (AMD EPYC), summing to 2.7 min.", "BoltzTraP2, band interpolation and Boltzmann transport, 4 runs (10 atoms): from 4 s (6 bands, 104 irreducible k-points) to 16 s (7 bands, 2,010 irreducible k-points) on 4 vCPUs (Intel Xeon), summing to 29 s.", "Together these used 45 vCPU-minutes."]}}